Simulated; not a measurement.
{"formula": "Ti4Nb4Al", "space_group": "Fmmm", "property": "a calculation that gave no result", "of": {"calculation": "magnetocrystalline anisotropy", "settings": {"functional": "r2SCAN", "self-consistent": false}}, "method": {"name": "magnetocrystalline anisotropy, for the crystal as relaxed in r²SCAN", "program": "dft"}, "notes": ["The remaining notes are on the crystal's structure and ground state.", "r²SCAN can give a metal moments that are too large, or that the real one lacks, and can choose the wrong order."], "structure": {"cell": {"a": 4.585, "b": 9.699, "c": 14.239}, "sites": [["Ti", "8h", 0, 0.3293, 0], ["Ti", "8i", 0, 0, 0.3302], ["Nb", "16m", 0, 0.1686, 0.1652], ["Al", "4a", 0, 0, 0]], "relaxed_in": "r²SCAN", "starting_structure": "a calculated one from the Alexandria database"}, "ground_state": {"method": "r²SCAN", "program": "dft", "energy_above_hull_meV_per_atom": 84, "magnetic_order": "antiferromagnetic"}, "notes_on_the_results": {"notes": ["The anisotropy is not settled, since the spins' response to spin–orbit coupling could not be solved."]}, "run_times": {"this_calculation": ["r²SCAN single point with force-theorem magnetic anisotropy (18 atoms, 180 k-points, spin-polarised): 2.1 min on 16 vCPUs (Intel Xeon).", "pymatgen, Ewald sums of magnetic dipoles: 1 s on 4 vCPUs (AMD EPYC).", "r²SCAN single point with force-theorem magnetic anisotropy, stopped by an error (18 atoms, 180 k-points, 1,440-point k-mesh for the non-self-consistent bands, spin-polarised): 2.9 min on 16 vCPUs (AMD EPYC).", "Together these used 80 vCPU-minutes."]}}